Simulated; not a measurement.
{"formula": "Sc5In2Si2", "space_group": "Cmce", "property": "electric field gradients and quadrupole couplings", "method": {"name": "r²SCAN", "program": "dft", "known_error": "In our tests on 74 crystals, 83 quadrupole couplings of various elements lay typically 10% from the measured ones, and within 25% four times in five, though small ones can be far off."}, "notes": ["The gradients are for atoms at rest. Vzz is the tensor's principal value of largest size. A coupling is the size of eQVzz/h, for the isotope's tabulated quadrupole moment Q (Stone, IAEA, INDC(NDS)-0833, 2021). A site's number counts its element's sites in the structure's order.", "Spin–orbit coupling is left out, which can move the gradients at and beside In. In our tests it moved some heavy elements' by next to nothing, and Bi's in Bi₂Se₃ by over half."], "caution": "Some of these results are doubtful; see the notes after them.", "structure": {"cell": {"a": 14.938, "b": 7.181, "c": 7.144}, "sites": [["Sc", "4a", 0, 0, 0], ["Sc", "16g", 0.1215, 0.1808, 0.3213], ["In", "8d", 0.2223, 0, 0], ["Si", "8f", 0, 0.1225, 0.6238]], "relaxed_in": "r²SCAN", "starting_structure": "a calculated one from the Alexandria database"}, "values": {"sites": {"Sc1": {"Vzz_1e21_V_per_m2": 2.95, "asymmetry": 0.14, "isotope": "45Sc", "quadrupole_coupling_size_MHz": 15.7, "highest_NQR_line_MHz": 3.35}, "Sc2": {"Vzz_1e21_V_per_m2": -1.88, "asymmetry": 0.86, "isotope": "45Sc", "quadrupole_coupling_size_MHz": 9.98, "highest_NQR_line_MHz": 1.97}, "In": {"Vzz_1e21_V_per_m2": 13.0, "asymmetry": 0.63, "Vzz_axis": "at 90° to its shortest bond (to Sc)", "isotope": "115In", "quadrupole_coupling_size_MHz": 242, "highest_NQR_line_MHz": 39.0}, "Si": {"Vzz_1e21_V_per_m2": 1.83, "asymmetry": 0.02}}}, "ground_state": {"method": "r²SCAN", "program": "dft", "energy_above_hull_meV_per_atom": 53, "magnetic_order": "none"}, "notes_on_the_results": {"notes": ["By Löwdin's projections, In's p orbital along the axis of Vzz holds 0.75 electrons, and the two across it 0.94 each on average. These counts move charge from anions to cations, so they compare only between sites with like neighbours, and to about 0.03 electron. In our tests an imbalance of under 0.2 electron followed the gradient poorly.", "At Sc1, Sc2 and Si, a coarser mesh of k-points may change the gradient by up to a quarter, or by 0.04 × 10²¹ V/m² where it is small.", "Where the asymmetry is near 1, Vzz's sign and axis say little."]}, "run_times": {"this_property": ["r²SCAN single point with electric field gradients, 2 runs (18 atoms): 16 s (504 k-points) and 16 s (256 k-points) on 16 vCPUs (AMD EPYC).", "r²SCAN single point (18 atoms, 256 k-points): 18 s on 16 vCPUs (AMD EPYC).", "Together these used 13 vCPU-minutes."]}}